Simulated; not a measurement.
{"material": "amorphous InGaZnO₄", "defect": "Pd in place of In", "method": "These results are calculated by density functional theory, in the hybrid HSE06 unless a key names another functional. The film is modelled by 6 periodic cells, with no surface, which were chosen from 8 for a low energy and a wide gap. First the learned potential PET-MAD-S 1.6 quenched them from the melt at about 60 K/ps, with springs to keep hot anions from pairing. r²SCAN then aged each by keeping whichever of over 100 local disturbances lowered it, and r²SCAN+rVV10 relaxed it to zero stress. Plain r²SCAN then relaxed its atoms once more. Each site is a random In atom of a cell. The film only relaxes about the defect, and isn't melted or annealed with it, so an impurity that was there during growth may be bonded otherwise. Our plane-wave PAW DFT code relaxed each charge at fixed volume and spin, first in r²SCAN (500 eV) from distorted starts and from the neighbouring charges' structures, and then in HSE06 (450 eV) from the best of those, at the k-point (¼, ¼, ¼), with Γ too for the band edges. Spin–orbit coupling and zero-point motion are left out. Charged cells have Kumagai and Oba's correction, and vertical levels that of Gake et al., both in our own code, with the film's dielectric constants from perturbation theory in r²SCAN, at Γ in one to three of its cells.", "known_error": "In our tests, mostly on vacancies, H and main-group guests in oxides and nitrides, a site's thermodynamic level in HSE06 moved by 0.05 eV in VASP at the same structures (root mean square), by 0.2 in a cell four times as large, and by 0.2 with 60% more starts, which moved a mean of six sites by 0.1. Most hardly moved, and a few by 1 eV or more. Those starts moved HSE06's vertical levels by 0.4 eV, and formation energies in both HSE06 and r²SCAN by 0.2, apart from two sites in Si₃N₄. Where we compared them, HSE06's gaps of such cells lay from about 1.5 eV under measured ones (SiO₂ and AlN) to about 1 over (Nb₂O₅), so whether a level near an edge is in a real film's gap isn't settled.", "check_against_measurements": "In HSE06, eleven vertical levels in amorphous oxides were 0.9 eV from measured absorption, photoemission and detrapping energies (root mean square), which misses our bar of 0.6, though an absorption also has the attraction that these leave out. The error in a change was 1.2 eV, against 2.1 for predicting none. HSE06's thermodynamic levels in two silicate glasses failed against redox potentials in melts: under 80% of pairs were in order, and changes were worse than predicting none. A melt compensates each charge and these cells don't, and the errors follow the defect's charge, by about 1 eV for each unit.", "definitions": "A level is the Fermi level at which two relaxed charges are equal in energy, whatever barrier lies between them. A vertical level keeps the atoms of its first charge, and has no attraction between electron and hole. Each method's edges are its own highest filled and lowest empty levels of the same cell with nothing added. They can be tail states, and they and the film's own traps can lie on the miscoordinated atoms that a fast quench leaves. U is the level at which a charge gains an electron less that at which it loses one. It is given only at sites where every carrier is on or beside the defect, and the spin on the Pd changes in both steps with no bond between anions made or broken, so its mean needn't be the difference of the mean levels. A carrier counts as spread if under about half of it lies in a sphere of 15 atoms' volume. So small a cell can't hold a shallow, hydrogen-like state. A state with no unpaired electron is spin-restricted. Each method has its own state of each charge, which is the lowest that it found, except that one with a spread carrier has to be 0.7 eV lower to count, and one with a carrier trapped elsewhere 0.5 eV. Charges that weren't tried can be lower, as the film itself can trap further carriers. A bond is any contact within 0.45 Å of the covalent radii's sum that no third atom bridges at over 80°. Formation energies have the Fermi level at the method's own valence edge, and exchange atoms with fcc Pd and tetragonal In. They leave out what the glass itself gained, where undoing the defect shows a gain. If the Pd held all the change, its formal valence would be the charge plus 3. An atom's spin or share is that in its Voronoi cell.", "charges_tried": ["+1", "0", "−1", "−2", "−3"], "site": "1 of 6", "place_angstrom": [5.35, 5.43, 0.11], "bonds_of_the_In_that_was_there_in_r2scan": "O at 2.10, O at 2.13, O at 2.18, O at 2.18, O at 2.26, O at 2.29 Å", "the_host_cells_atoms_by_number_of_bonds_in_r2scan": {"Ga": {"4": 6, "5": 8, "6": 1}, "In": {"5": 6, "6": 9}, "O": {"2": 1, "3": 20, "4": 38, "5": 1}, "Zn": {"4": 11, "5": 3, "6": 1}}, "structure_before_relaxing_made_from_the_r2scan_host": {"lattice_angstrom": [[10.942, -0.154, -0.306], [-0.154, 10.827, 0.158], [-0.302, 0.157, 10.75]], "positions_angstrom": {"Ga1": [3.92, 10.62, 8.98], "Ga2": [4.67, 2.75, 1.48], "Ga3": [8.18, 0.43, 5.32], "Ga4": [5.01, 9.77, 6.33], "Ga5": [0.41, 10.18, 9.8], "Ga6": [4.98, 7.7, 8.51], "Ga7": [7.88, 6.59, 10.1], "Ga8": [2.89, 10.76, 1.01], "Ga9": [5.82, 5.01, 3.67], "Ga10": [0.45, 5.38, 10.34], "Ga11": [8.26, 3.6, 6.56], "Ga12": [8.92, 6.56, 2.73], "Ga13": [6.26, 7.88, 3.9], "Ga14": [7.44, 6.81, 6.64], "Ga15": [8.37, 9.06, 1.46], "In16": [-0.2, 1.94, 5.29], "In17": [5.55, 2.37, 5.08], "In18": [5.66, 10.84, 2.97], "In19": [1.69, 7.91, 7.05], "In20": [1.86, 0.28, 6.72], "In21": [2.35, 1.67, 3.27], "In22": [3.07, 6.03, 2.58], "In23": [0.12, 4.09, 2.6], "In24": [2.75, 7.51, -0.29], "In25": [2.45, 4.02, 5.53], "In26": [0.57, 8.9, 2.4], "In27": [7.82, 9.44, 8.82], "In28": [8.68, 3.73, 10.2], "In29": [10.15, 1.23, 0.97], "O30": [9.84, 9.07, 9.24], "O31": [10.08, 5.34, 3.38], "O32": [4.79, 6.64, 4.02], "O33": [7.09, 9.92, 10.76], "O34": [3.82, 6.34, 9.24], "O35": [3.52, 3.52, 7.54], "O36": [9.29, 3.31, 8.1], "O37": [1.39, 9.42, 11.23], "O38": [9.79, 8.13, 3.26], "O39": [4.58, 4.26, 5.17], "O40": [9.6, 5.67, 9.81], "O41": [1.33, 4.12, 9.21], "O42": [6.87, 3.57, 4.03], "O43": [8.33, 0.29, 7.45], "O44": [0.33, 1.56, 7.42], "O45": [2.93, 1.9, 1.26], "O46": [1.66, 6.07, 0.93], "O47": [4.3, 7.04, 1.15], "O48": [4.81, 9.42, 4.46], "O49": [6.53, 3.07, 7.01], "O50": [3.78, 11.0, 7.17], "O51": [2.11, 4.25, 3.4], "O52": [8.77, 2.26, 5.42], "O53": [2.21, -0.34, 2.62], "O54": [9.93, 10.03, 1.48], "O55": [2.04, 1.89, 5.3], "O56": [8.43, 5.36, 6.09], "O57": [6.29, 0.52, 5.81], "O58": [7.02, 4.96, 10.36], "O59": [2.82, 0.84, 9.75], "O60": [5.72, 6.28, 7.21], "O61": [6.14, 7.41, 10.08], "O62": [4.22, 3.69, 10.53], "O63": [6.76, 8.94, 2.45], "O64": [2.45, 5.96, 6.43], "O65": [1.06, 6.87, 9.0], "O66": [7.18, 8.17, 5.47], "O67": [4.83, 4.52, 2.15], "O68": [5.95, 9.24, 7.88], "O69": [6.26, 1.79, 1.43], "O70": [7.18, 6.3, 3.23], "O71": [4.48, 1.68, 3.42], "O72": [1.47, 9.47, 5.53], "O73": [0.13, 1.08, 10.25], "O74": [8.47, 7.42, 11.72], "O75": [7.66, 0.65, 3.5], "O76": [-0.36, 7.47, 6.56], "O77": [9.75, 10.63, 5.23], "O78": [3.97, 8.96, 9.68], "O79": [1.44, 9.65, 8.36], "O80": [11.18, 1.84, 2.84], "O81": [5.44, 1.08, 9.13], "O82": [4.58, 10.18, 1.33], "O83": [0.31, 4.06, 5.92], "O84": [2.0, 7.68, 3.3], "O85": [8.15, 7.33, 8.29], "O86": [9.11, 3.06, 1.6], "O87": [3.84, 8.24, 6.88], "O88": [8.72, 1.49, -0.64], "O89": [0.32, 3.55, 0.58], "Zn90": [0.23, 3.51, 7.78], "Zn91": [1.79, 2.4, -0.31], "Zn92": [9.68, 1.3, 8.42], "Zn93": [5.19, 4.44, 7.19], "Zn94": [7.72, 2.47, 2.73], "Zn95": [6.65, 0.99, 10.67], "Zn96": [2.66, 5.19, 8.29], "Zn97": [6.65, 1.21, 7.69], "Zn98": [10.31, 8.85, 5.02], "Zn99": [5.57, 8.6, 0.63], "Zn100": [10.29, 5.62, 5.32], "Zn101": [4.0, 2.49, 9.1], "Zn102": [2.89, 9.17, 4.14], "Zn103": [4.2, 6.64, 5.83], "Zn104": [10.15, 7.34, 8.29], "Pd105": [5.35, 5.43, 0.11]}}, "gap_in_hse06_ev": 2.77, "gap_in_r2scan_ev": 1.57, "levels": [{"charges": "+1/0", "above_valence_edge_in_hse06_ev": 1.12, "below_conduction_edge_in_hse06_ev": 1.65, "above_valence_edge_in_r2scan_ev": 0.54}, {"charges": "0/−1", "above_valence_edge_in_hse06_ev": 1.71, "below_conduction_edge_in_hse06_ev": 1.06, "above_valence_edge_in_r2scan_ev": 0.96}, {"charges": "−1/−2", "above_valence_edge_in_hse06_ev": 4.19, "below_conduction_edge_in_hse06_ev": -1.42, "above_valence_edge_in_r2scan_ev": 3.29, "notes_on_hse06": ["Here it lies above the conduction edge, so charge −2 is at best metastable."]}, {"charges": "−2/−3", "above_valence_edge_in_hse06_ev": 3.97, "below_conduction_edge_in_hse06_ev": -1.2, "above_valence_edge_in_r2scan_ev": 2.88, "notes_on_hse06": ["Here it lies above the conduction edge, so charge −3 is at best metastable."]}, {"charges": "−1/−3", "above_valence_edge_in_hse06_ev": 4.08, "below_conduction_edge_in_hse06_ev": -1.31, "above_valence_edge_in_r2scan_ev": 3.08, "notes_on_hse06": ["Here it lies above the conduction edge, so charge −3 is at best metastable."]}], "vertical_levels": [{"from_charge": "+1", "to_charge": "0", "above_valence_edge_in_hse06_ev": 2.18, "below_conduction_edge_in_hse06_ev": 0.59}, {"from_charge": "0", "to_charge": "+1", "above_valence_edge_in_hse06_ev": 0.09, "below_conduction_edge_in_hse06_ev": 2.68}, {"from_charge": "0", "to_charge": "−1", "above_valence_edge_in_hse06_ev": 3.33, "below_conduction_edge_in_hse06_ev": -0.56, "notes_on_hse06": ["Here it lies within the conduction band."]}, {"from_charge": "−1", "to_charge": "0", "above_valence_edge_in_hse06_ev": 0.64, "below_conduction_edge_in_hse06_ev": 2.13}, {"from_charge": "−2", "to_charge": "−1", "above_valence_edge_in_hse06_ev": 2.09, "below_conduction_edge_in_hse06_ev": 0.68}, {"from_charge": "−3", "to_charge": "−2", "above_valence_edge_in_hse06_ev": 2.61, "below_conduction_edge_in_hse06_ev": 0.16}], "u_by_charge_in_hse06_ev": {"0": 0.59, "−1": 2.48, "−2": -0.22}, "states_in_hse06": [{"charge": "+1", "unpaired_electrons": 0, "carriers": "on or beside the defect", "lowest_of_the_charges_tried_at_fermi_levels": "below 1.12 eV", "formation_energy_in_r2scan_ev": 3.73, "correction_included_in_hse06_ev": 0.17, "bonds_of_the_added_Pd": "O at 1.92, O at 1.96, O at 1.98, O at 2.00, O at 2.02 Å", "other_minima": [{"uncorrected_energy_over_this_in_hse06_ev": 0.51, "unpaired_electrons": 2}], "unpaired_electrons_tried_in_either_method": [0, 2, 4], "starts": {"HSE06": 3, "r²SCAN": 22}, "largest_force_ev_per_angstrom": 0.039, "relaxed_positions_of_atoms_that_moved_over_0.15_angstrom": {"In19": [1.66, 7.98, 6.92], "In22": [3.06, 5.9, 2.47], "O47": [4.35, 6.78, 0.87], "O48": [4.95, 9.35, 4.5], "O58": [6.93, 4.91, 10.18], "O62": [4.22, 3.89, 10.54], "O66": [7.54, 8.08, 5.37], "O67": [4.69, 4.47, 2.32], "O68": [6.07, 9.19, 7.78], "O71": [4.45, 1.5, 3.58], "O72": [1.68, 9.51, 5.47], "O84": [2.16, 7.69, 3.13], "Zn98": [9.6, 8.67, 5.04], "Pd105": [5.42, 5.53, -0.23]}}, {"charge": "0", "unpaired_electrons": 1, "carriers": "on or beside the defect", "lowest_of_the_charges_tried_at_fermi_levels": "above 1.12 eV and below 1.71 eV", "formation_energy_in_r2scan_ev": 4.27, "bonds_of_the_added_Pd": "O at 1.96, O at 2.01, O at 2.01, O at 2.02, O at 2.27 Å", "atoms_with_most_spin": [{"atom": "Pd105", "spin": 0.58}, {"atom": "O47", "spin": 0.22, "from_the_added_atom_angstrom": 2.3, "bonds": "Zn at 2.05, In at 2.14, In at 2.15, Pd at 2.27 Å"}, {"atom": "O34", "spin": 0.12, "from_the_added_atom_angstrom": 2.0, "bonds": "Zn at 1.91, Ga at 1.94, Pd at 2.02, In at 2.23 Å"}], "other_minima": [{"uncorrected_energy_over_this_in_hse06_ev": 1.01, "unpaired_electrons": 3}], "unpaired_electrons_tried_in_either_method": [1, 3], "starts": {"HSE06": 3, "r²SCAN": 21}, "largest_force_ev_per_angstrom": 0.038, "relaxed_positions_of_atoms_that_moved_over_0.15_angstrom": {"Ga2": [4.69, 2.89, 1.37], "In19": [1.64, 7.99, 6.92], "O47": [4.33, 6.92, 0.98], "O48": [4.94, 9.35, 4.5], "O62": [4.24, 3.85, 10.47], "O66": [7.54, 8.09, 5.37], "O67": [4.65, 4.44, 2.34], "O71": [4.44, 1.44, 3.65], "O72": [1.66, 9.54, 5.48], "O84": [2.12, 7.69, 3.2], "Zn98": [9.6, 8.68, 5.04], "Pd105": [5.46, 5.48, -0.36]}}, {"charge": "−1", "unpaired_electrons": 0, "carriers": "on or beside the defect", "lowest_of_the_charges_tried_at_fermi_levels": "above 1.71 eV", "formation_energy_in_r2scan_ev": 5.23, "correction_included_in_hse06_ev": 0.13, "bonds_of_the_added_Pd": "O at 1.99, O at 2.01, O at 2.02, O at 2.03 Å", "other_minima": [{"uncorrected_energy_over_this_in_hse06_ev": 0.11, "unpaired_electrons": 0}, {"uncorrected_energy_over_this_in_hse06_ev": 0.88, "unpaired_electrons": 2}], "unpaired_electrons_tried_in_either_method": [0, 2], "starts": {"HSE06": 3, "r²SCAN": 21}, "largest_force_ev_per_angstrom": 0.01, "relaxed_positions_of_atoms_that_moved_over_0.15_angstrom": {"Ga7": [7.78, 6.53, 10.0], "In17": [5.44, 2.5, 5.26], "O35": [3.92, 3.58, 7.7], "O39": [4.44, 4.31, 5.08], "O46": [1.55, 6.19, 0.94], "O51": [2.0, 4.35, 3.36], "O58": [7.01, 4.85, 9.69], "O61": [6.29, 7.64, 9.96], "O62": [4.45, 3.58, 10.57], "O66": [7.01, 8.17, 5.53], "O68": [5.87, 9.35, 7.93], "Zn93": [5.68, 4.45, 8.28], "Zn96": [2.82, 5.08, 8.28], "Zn103": [4.32, 6.36, 5.95], "Zn104": [10.18, 7.5, 8.22], "Pd105": [4.6, 5.32, 0.35]}}, {"charge": "−2", "unpaired_electrons": 1, "carriers": "on or beside the defect", "formation_energy_in_r2scan_ev": 8.52, "correction_included_in_hse06_ev": 0.53, "bonds_of_the_added_Pd": "O at 2.20, O at 2.20, O at 2.28, O at 2.42, Zn at 2.76 Å", "atoms_with_most_spin": [{"atom": "Pd105", "spin": 0.78}], "other_minima": [{"uncorrected_energy_over_this_in_hse06_ev": 0.51, "unpaired_electrons": 3, "carriers": "some away from the defect"}], "unpaired_electrons_tried_in_either_method": [1, 3], "starts": {"HSE06": 3, "r²SCAN": 23}, "largest_force_ev_per_angstrom": 0.022, "relaxed_positions_of_atoms_that_moved_over_0.15_angstrom": {"Ga7": [7.79, 6.49, 10.01], "In17": [5.43, 2.52, 5.25], "In19": [1.84, 7.79, 7.17], "In21": [2.35, 1.53, 3.33], "In25": [2.36, 4.09, 5.36], "O30": [9.84, 9.34, 9.1], "O34": [3.35, 6.77, 8.79], "O35": [3.97, 3.55, 7.75], "O39": [4.44, 4.33, 5.15], "O40": [9.45, 5.55, 10.02], "O51": [1.99, 4.29, 3.32], "O58": [6.97, 4.76, 9.67], "O62": [3.83, 3.69, 10.65], "O65": [0.77, 6.97, 9.12], "O67": [4.64, 4.49, 2.33], "O87": [3.9, 8.24, 6.67], "Zn91": [1.9, 2.57, -0.19], "Zn93": [5.68, 4.48, 8.13], "Zn96": [2.87, 5.01, 8.32], "Zn101": [4.04, 2.42, 9.27], "Zn102": [2.93, 9.01, 4.21], "Zn103": [4.28, 6.38, 5.92], "Zn104": [10.14, 7.64, 8.14], "Pd105": [5.34, 5.36, -0.14]}}, {"charge": "−3", "unpaired_electrons": 0, "carriers": "on or beside the defect", "formation_energy_in_r2scan_ev": 11.4, "correction_included_in_hse06_ev": 1.07, "bonds_of_the_added_Pd": "O at 2.04, O at 2.25, Zn at 2.44, Zn at 2.68 Å", "other_minima": [{"uncorrected_energy_over_this_in_hse06_ev": -0.44, "unpaired_electrons": 0, "carriers": "some spread over the cell"}, {"uncorrected_energy_over_this_in_hse06_ev": 0.0, "unpaired_electrons": 2, "carriers": "some away from the defect"}], "unpaired_electrons_tried_in_either_method": [0, 2], "starts": {"HSE06": 3, "r²SCAN": 18}, "largest_force_ev_per_angstrom": 0.033, "relaxed_positions_of_atoms_that_moved_over_0.15_angstrom": {"Ga5": [0.54, 10.31, 9.79], "Ga7": [7.79, 6.46, 10.05], "In17": [5.45, 2.59, 5.21], "In19": [1.8, 7.82, 7.12], "In21": [2.35, 1.51, 3.35], "In28": [8.81, 3.64, 10.18], "O30": [9.86, 9.41, 9.02], "O34": [3.31, 6.99, 8.58], "O35": [3.39, 3.37, 7.43], "O39": [4.49, 4.4, 5.09], "O40": [9.54, 5.62, 10.05], "O41": [1.33, 4.29, 9.18], "O45": [2.91, 1.79, 1.38], "O47": [4.09, 7.3, 1.23], "O48": [4.97, 9.49, 4.36], "O53": [2.31, -0.47, 2.69], "O58": [7.18, 4.74, 9.65], "O61": [5.99, 7.12, 10.1], "O62": [3.68, 3.54, 10.55], "O65": [0.8, 7.04, 9.17], "O67": [4.68, 4.53, 2.19], "O69": [6.2, 1.93, 1.39], "O78": [4.14, 9.03, 9.77], "O82": [4.7, 10.32, 1.29], "O84": [1.95, 7.58, 3.4], "O87": [3.73, 8.34, 6.25], "Zn91": [1.93, 2.59, -0.21], "Zn93": [5.78, 4.59, 8.27], "Zn96": [2.96, 5.09, 8.33], "Zn99": [5.53, 8.51, 0.76], "Zn102": [2.97, 8.89, 4.38], "Zn103": [4.25, 6.4, 5.87], "Zn104": [10.13, 7.63, 8.2], "Pd105": [5.0, 5.13, -0.4]}}]}